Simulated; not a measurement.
{"subject": "Diffusion of one C adatom on W(100)", "series": ["Adatoms on W(100), in which the adatom changes", "C adatoms on metals' bcc (100) faces, in which the substrate's metal changes"], "substrate": "The cell has W₉₆ and one adatom, in 12.65 × 12.65 Å at 90°, and is 23.4 Å high. It was cut from the bcc crystal (a = 3.162 Å in r²SCAN+rVV10), and its lowest 32 atoms are held. The clean slab was relaxed in each semilocal method, also from one random shake, after which it distorted by up to 0.27 Å in r²SCAN+rVV10 (which lowers the cell by 1.60 eV). Each method keeps its own lowest structure, and the others' began from r²SCAN+rVV10's. No other reconstruction was tried, whatever the real face does.", "method": {"r²SCAN+rVV10": "Plane-wave PAW in the DFT code, with a cutoff of 450 eV (the middle of a smooth one), 3 × 3 k-points centred on Γ, Gaussian smearing of 0.15 eV extrapolated to zero, and a dipole correction. Sites and saddles were run without spin, unless a test of each found a lower magnetic state. Each site and saddle is converged to 0.03 eV/Å on DFT's own forces, and each saddle's DFT curvature along its path is negative or nearly zero, unless a doubt says otherwise. Forces had an SCF tolerance of 1e-6 eV an atom, which is looser than the default. Each energy had the default, and the program's search for lower electronic states. In a magnetic slab that search keeps the order of the slab's moments.", "PBEsol": "Converged in the same way at its own lattice constant (-0.2%), with a cutoff of 420 eV. Its points began at r²SCAN+rVV10's, and it had no search of its own for other sites or paths.", "RPBE": "Converged in the same way at its own lattice constant (+1.1%), with a cutoff of 420 eV. Its points began at r²SCAN+rVV10's, and it had no search of its own for other sites or paths.", "search": "The learned potential PET-MAD-S v1.6.0 and then PET-OMat-S v1.0.0, corrected to this case's 24 r²SCAN+rVV10 points, proposed the structures. From 9 unlike places it found 3 sites and traced 7 paths between sites. Exchange with the surface's atoms isn't covered. Every energy here is DFT's, but which sites a saddle joins, and the stability of each point in other directions, rest on that corrected potential.", "left_out": "The energies have no zero-point or thermal part, and no spin–orbit coupling. The cell is neutral, and the surface has no defects but those named."}, "known_errors": ["Against 87 measured barriers on flat faces, mostly of metals, r²SCAN+rVV10's median error is 26% (0.08 eV), more often too high than too low, which misses our mark of 20%. Between cases that share an adatom or a substrate and differ by over 0.1 eV, it has the right order in 169 of 186 pairs, with a mean error of 47% of the mean difference. The measurements have errors too, and those of different laboratories sometimes differ severalfold. On the 67 that all three have, the median errors are 25% in r²SCAN+rVV10, 26% in PBEsol and 19% in RPBE.", "Against 26 measured adsorption energies of metal atoms, nearly all on metals, r²SCAN+rVV10's median error is 26% (0.53 eV; always guessing the measured median gives 15%), and it binds too strongly in 21. That misses our mark of 10%.", "A harder search from other starts, begun on another potential, was made for 24 random cases of this sort. It changed none of 31 barriers by over 0.03 eV, and 2 more had a value in only one of the searches. Rearranged structures are only met by chance, and it met one over 0.1 eV below the usual search's lowest in 1 of those cases. In one its lowest site was 1.6 eV (20%) higher.", "In 15 random cases on flat metals, two more layers with a finer k-mesh and more vacuum changed barriers by a mean of 0.01 eV (2% of their mean size) and at most 0.03 eV, and adsorption energies by a mean of 0.04 eV (1% or less of their mean size) and at most 0.14 eV. In 1 case the larger cell gave no barrier. In one more the two cells' lowest sites were unlike structures, 2.8 eV apart.", "In 11 random cases on flat metals, a wider cell changed barriers by a mean of 0.01 eV (3% of their mean size) and at most 0.07 eV, and adsorption energies by a mean of 0.04 eV (1% of their mean size) and at most 0.11 eV. In one more the two cells' lowest sites were unlike structures, 1.1 eV apart."], "meanings": "An adsorption energy is from the clean slab and the free atom, and is negative where the atom binds. A barrier for hopping is the highest saddle on the lowest route that was found from the adatom's lowest site to a copy of it, less that site's energy. A structure counts as rearranged, and not as a site, if an atom of the slab has left its place, or if the adatom lies over 2 Å below where it would touch the slab from above (by covalent radii).", "doubts": ["Some of these results are doubtful; see the notes after them."], "energies_eV": {"barrier for hopping, in the easiest direction": {"r²SCAN+rVV10": 1.861, "PBEsol": 1.85, "RPBE": 1.69}, "barrier for hopping, in any other direction": {"r²SCAN+rVV10": 1.947, "PBEsol": 2.115, "RPBE": 1.701}, "adsorption energy": {"r²SCAN+rVV10": -9.206, "PBEsol": -9.766, "RPBE": -8.628}}, "agreement_between_methods": ["The barrier for hopping spans 0.171 eV among these 3 methods, or 9% of their mean size.", "The adsorption energy spans 1.138 eV among these 3 methods, or 12% of their mean size.", "They agree on the sign of each energy that more than one of them gives."], "rates_per_second": {"about": "At 25, 100, 250 and 400 °C, for crossing one copy of that saddle from the site that its barrier counts from, by transition-state theory with no tunnelling or recrossing. Every method takes r²SCAN+rVV10's prefactors, which treat the adatom alone, on a held slab, as a quantum harmonic oscillator. The prefactors haven't been checked against measurements, and an error of 0.1 eV in a barrier changes a rate 49-fold at 25 °C and 5.6-fold at 400 °C.", "hopping, in the easiest direction": {"prefactor": "1.4e13, 1.3e13, 1.3e13, 1.3e13 (from vibrations of 14.6, 15.3 and 16.8 THz at the site, and 14.0 and 21.4 THz across the saddle)", "r²SCAN+rVV10": "4.8e-19, 9.7e-13, 1.5e-5, 1.5e-1", "PBEsol": "7.3e-19, 1.4e-12, 1.9e-5, 1.8e-1", "RPBE": "3.7e-16, 2.0e-10, 6.7e-4, 2.8e0", "fastest_over_slowest": "7.8e2, 2.0e2, 44, 19"}, "hopping, in any other direction": {"prefactor": "7.7e12, 8.0e12, 8.3e12, 8.4e12 (from vibrations of 14.6, 15.3 and 16.8 THz at the site, and 20.2 and 21.5 THz across the saddle)", "r²SCAN+rVV10": "9.5e-21, 4.0e-14, 1.4e-6, 2.2e-2", "PBEsol": "1.4e-23, 2.2e-16, 3.5e-8, 1.2e-3", "RPBE": "1.4e-16, 8.5e-11, 3.4e-4, 1.5e0", "fastest_over_slowest": "1.0e7, 3.9e5, 9.7e3, 1.3e3"}}, "routes_in_r²SCAN+rVV10": {"barrier for hopping, in the easiest direction": "On the corrected potential the route has 4 moves, of 1.6, 1.6, 1.6 and 1.6 Å, and advances by (-3.2, -3.2) Å.", "barrier for hopping, in any other direction": "On the corrected potential the route has 3 moves, of 1.6, 1.6 and 3.3 Å, and advances by (-3.2, 3.2) Å."}, "sites_and_saddles_in_r²SCAN+rVV10": {"lowest site": {"place": "0.2 Å from a fourfold hollow", "nearest_neighbours_A": "2 W at 2.17, 2 W at 2.18, 1 W at 2.23", "height_over_the_clean_slab's_outermost_atom_A": 0.59, "most_displaced_atom_of_the_slab": "W, by 0.34 Å", "adatom's_Bader_charge_e": -1.54, "adatom's_Hirshfeld_moment_muB": 0.0, "cell's_moment_muB": 0.23, "change_in_the_work_function_eV": -0.11, "atoms_around_the_adatom_A": "C 0.00 0.00 0.00; W -1.39 -1.56 -0.58; W 1.56 1.39 -0.58; W 1.48 -1.48 -0.60; W -1.49 1.49 -0.55; W 0.04 -0.04 -2.23; W 0.08 3.10 -2.08; W -3.10 -0.08 -2.08; W 0.04 -3.19 -2.04; W 3.19 -0.04 -2.04"}, "saddle of the hop in the easiest direction": {"energy_over_the_lowest_site_eV": 1.861, "place": "0.4 Å from a bridge", "nearest_neighbours_A": "1 W at 1.99, 1 W at 2.01, 1 W at 2.10", "height_over_the_clean_slab's_outermost_atom_A": 0.3, "most_displaced_atom_of_the_slab": "W, by 0.30 Å", "adatom's_Bader_charge_e": -1.34, "adatom's_Hirshfeld_moment_muB": 0.0, "cell's_moment_muB": 0.56, "change_in_the_work_function_eV": 0.0, "adatom's_rough_share_of_the_motion_along_the_path": 0.73, "atoms_around_the_adatom_A": "C 0.00 0.00 0.00; W -1.93 -0.45 -0.16; W 1.89 -0.65 -0.18; W 0.06 1.14 -1.76; W 0.00 -2.00 -1.71; W -1.40 2.64 -0.33; W 1.51 2.96 -0.30; W -1.57 -0.44 -3.33; W 1.62 -0.46 -3.33; W 1.52 -3.45 -0.32; W -3.16 1.16 -1.75; W 3.17 1.16 -1.78; W -1.39 -3.79 -0.30; W -3.15 -2.08 -1.79"}, "saddle of the hop in another direction": {"energy_over_the_lowest_site_eV": 1.947, "place": "a bridge", "nearest_neighbours_A": "2 W at 1.92", "height_over_the_clean_slab's_outermost_atom_A": 1.43, "most_displaced_atom_of_the_slab": "W, by 0.14 Å", "adatom's_Bader_charge_e": -1.08, "adatom's_Hirshfeld_moment_muB": 0.0, "cell's_moment_muB": 0.39, "change_in_the_work_function_eV": 0.14, "adatom's_rough_share_of_the_motion_along_the_path": 0.98, "atoms_around_the_adatom_A": "C 0.00 0.00 0.00; W 0.16 1.42 -1.29; W -0.17 -1.41 -1.29; W 1.59 -0.01 -2.89; W -1.60 0.02 -2.89; W 2.99 1.82 -1.43; W -3.00 -1.82 -1.43; W 3.36 -1.77 -1.44; W -3.37 1.77 -1.44"}, "other site 1": {"energy_over_the_lowest_site_eV": 1.801, "place": "a bridge", "nearest_neighbours_A": "2 W at 1.97, 2 W at 2.26", "height_over_the_clean_slab's_outermost_atom_A": 0.24, "most_displaced_atom_of_the_slab": "W, by 0.23 Å", "adatom's_Bader_charge_e": -1.39, "adatom's_Hirshfeld_moment_muB": 0.0, "change_in_the_work_function_eV": 0.0, "atoms_around_the_adatom_A": "C 0.00 0.00 0.00; W -1.96 0.15 -0.13; W 1.96 -0.15 -0.13; W 0.02 1.57 -1.63; W -0.02 -1.57 -1.63; W -1.49 3.10 -0.28; W 1.49 -3.10 -0.28; W -1.59 0.01 -3.26; W 1.59 -0.02 -3.26; W 1.47 3.40 -0.24; W -1.47 -3.40 -0.24; W -3.16 -1.60 -1.71; W 3.16 1.60 -1.71; W -3.20 1.64 -1.73; W 3.20 -1.64 -1.73"}}, "clean_surface": {"work_function_eV": {"r²SCAN+rVV10": 4.43, "PBEsol": 4.42, "RPBE": 4.17}, "top_layer's_d_band_centre_from_the_Fermi_level_eV": {"r²SCAN+rVV10": {"W": 0.11}}, "largest_Hirshfeld_moment_of_an_atom_muB": {"r²SCAN+rVV10": 0.47, "PBEsol": 0.0, "RPBE": 0.0}}, "free_atom": {"moment_muB": {"r²SCAN+rVV10": 2.0, "PBEsol": 2.0, "RPBE": 2.0}}, "notes_on_the_results": {"doubts": ["For the clean slab, the program warned in r²SCAN+rVV10 that a lower electronic state was seen but not reached.", "The clean slab is magnetic in r²SCAN+rVV10 (up to 0.47 μB on an atom), but not in PBEsol and RPBE. That magnetism may be an error of the functional, which its values then carry."]}, "run_times": ["r²SCAN+rVV10 relaxation of a bulk metal in the DFT code (1 atoms): 9 s on 8 vCPUs (AMD EPYC).", "r²SCAN+rVV10 relaxation of a clean slab (96 atoms): 1,709 s on 16 vCPUs (AMD EPYC).", "search for sites and paths on the learned potential PET-MAD-S v1.6.0 (97 atoms): 142 s on 8 vCPUs (AMD EPYC).", "r²SCAN+rVV10 single points that steer the search in the DFT code, 4 runs (97 atoms): 123 to 408 s each on 16 vCPUs (Intel Xeon, Intel Xeon 6975P-C).", "search for sites and paths on the learned potential PET-OMat-S v1.0.0, corrected to the DFT points so far, 4 runs (97 atoms): 333 to 1,068 s each on 8 vCPUs (AMD EPYC).", "r²SCAN+rVV10 points that settle a minimum, and its search for lower states, in the DFT code, 2 runs (97 atoms): 1,524 to 7,796 s each on 16 vCPUs (AMD EPYC, Intel Xeon Platinum 8488C).", "r²SCAN+rVV10 points that settle a saddle, and its search for lower states, in the DFT code, 2 runs (97 atoms): 7,166 to 8,684 s each on 16 vCPUs (Intel Xeon).", "r²SCAN+rVV10 single point of a clean slab, with the search for lower states, in the DFT code (96 atoms): 4,902 s on 16 vCPUs (AMD EPYC).", "r²SCAN+rVV10 states of a free atom in the DFT code (1 atoms): 32 s on 8 vCPUs (AMD EPYC).", "r²SCAN+rVV10 single points for the adatom's vibrations in the DFT code, 3 runs (97 atoms): 1,716 to 2,736 s each on 16 vCPUs (AMD EPYC, Intel Xeon).", "PBEsol relaxation of a bulk metal in the DFT code (1 atoms): 8 s on 8 vCPUs (AMD EPYC).", "PBEsol relaxation of a clean slab, 2 runs (96 atoms): 51 to 537 s each on 16 vCPUs (AMD EPYC).", "PBEsol single point of a clean slab, with the search for lower states, in the DFT code (96 atoms): 509 s on 16 vCPUs (AMD EPYC).", "PBEsol states of a free atom in the DFT code (1 atoms): 39 s on 8 vCPUs (AMD EPYC).", "PBEsol points that settle a minimum, and its search for lower states, in the DFT code (97 atoms): 1,314 s on 16 vCPUs (Intel Xeon).", "PBEsol points that settle a saddle, and its search for lower states, in the DFT code, 2 runs (97 atoms): 904 to 1,757 s each on 16 vCPUs (Intel Xeon).", "RPBE relaxation of a bulk metal in the DFT code (1 atoms): 7 s on 8 vCPUs (AMD EPYC).", "RPBE relaxation of a clean slab, 2 runs (96 atoms): 40 to 506 s each on 16 vCPUs (AMD EPYC).", "RPBE single point of a clean slab, with the search for lower states, in the DFT code (96 atoms): 444 s on 16 vCPUs (AMD EPYC).", "RPBE states of a free atom in the DFT code (1 atoms): 84 s on 8 vCPUs (AMD EPYC 9755).", "RPBE points that settle a minimum, and its search for lower states, in the DFT code (97 atoms): 1,192 s on 16 vCPUs (Intel Xeon).", "RPBE points that settle a saddle, and its search for lower states, in the DFT code, 2 runs (97 atoms): 648 to 1,407 s each on 16 vCPUs (AMD EPYC, Intel Xeon)."]}